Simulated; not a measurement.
{"material": "amorphous Hf₄₁Zr₃₉Al₂₀ oxide", "nominal_atomic_percent": {"Al": 6.9, "Hf": 14.14, "O": 65.52, "Zr": 13.45}, "how_its_cells_were_made": "The learned potential PET-MAD-S 1.6 cooled 6 melts of about 100 atoms (starting temperature 3900 to 4400 K) at 85 to 280 K/ps, with its pressure corrected to DFT's, to 45% of their starting temperature, and then to 300 K in a few ps. VASP, in r²SCAN+rVV10 without spin, then relaxed each glass's atoms and volume at 0 K. Springs kept the hot anions from pairing. So fast a quench leaves more disorder than a real glass has, and the composition may really crystallise or unmix.", "cell": "Number 3 of 6. One cell's values scatter about the glass's.", "atoms_in_the_cell": {"Al": 6, "Hf": 14, "O": 65, "Zr": 14}, "structure": {"method": "A learned potential's quench, last relaxed in r²SCAN+rVV10 by our DFT code.", "cubic_cell_side_angstrom": 10.581, "positions_angstrom": {"Al": [[1.94, 1.67, 5.92], [7.46, 0.68, 10.3], [1.24, 6.23, 0.48], [3.2, 7.52, 6.9], [5.09, 7.48, 2.44], [4.02, 5.06, 1.0]], "Hf": [[7.88, 8.76, 7.83], [0.95, 9.05, 0.89], [7.9, 3.18, 6.62], [5.59, 8.44, 5.19], [9.57, 1.03, 1.67], [9.07, 4.27, 2.32], [9.92, 3.43, 9.93], [4.87, 0.4, 1.27], [3.99, 8.39, 10.13], [6.89, 5.94, 0.03], [10.38, 6.11, 7.91], [2.66, 9.71, 4.24], [0.28, 4.38, 5.26], [8.01, 6.08, 4.77]], "O": [[4.86, 6.69, 0.45], [6.58, 9.88, 4.02], [8.61, 4.75, 0.4], [1.69, 8.78, 2.75], [9.18, 4.04, 8.1], [0.61, 5.2, 9.73], [3.65, 1.89, 8.54], [0.56, 10.11, 9.68], [3.6, 9.11, 6.1], [6.38, 2.71, 4.9], [7.6, 7.35, 1.19], [5.0, 10.09, 9.6], [3.83, 1.08, 5.91], [5.3, 8.97, 1.45], [6.49, 7.39, 3.63], [2.92, 9.84, 0.55], [7.46, 0.13, 1.44], [3.49, 4.33, 10.02], [1.5, 7.41, 7.42], [5.73, 1.76, 2.61], [4.36, 4.43, 7.66], [9.23, 0.3, 3.61], [3.54, 0.47, 2.9], [1.14, 4.87, 7.1], [2.62, 3.17, 6.41], [6.97, 7.17, 8.91], [4.67, 5.76, 2.68], [9.44, 9.67, 6.82], [8.93, 7.9, 3.93], [4.48, 6.71, 5.95], [9.97, 5.54, 3.56], [1.56, 0.96, 4.29], [4.21, 7.38, 8.36], [4.35, 4.13, 4.61], [3.65, 3.57, 2.25], [7.32, 4.95, 3.11], [7.77, 10.09, 9.15], [0.19, 2.42, 5.82], [1.58, 6.22, 4.67], [10.53, 3.13, 1.37], [8.29, 1.34, 5.83], [6.1, 9.61, 6.89], [0.82, 9.07, 5.06], [6.5, 4.71, 8.98], [4.09, 8.3, 3.71], [8.87, 3.99, 5.03], [1.08, 2.53, 9.27], [9.71, 7.86, 8.56], [2.01, 7.63, 10.31], [8.91, 1.72, 10.36], [2.39, 5.62, 1.61], [6.03, 1.66, 10.45], [8.35, 2.45, 2.63], [1.19, 0.41, 6.91], [3.39, 1.73, 0.62], [5.73, 4.28, 0.82], [1.0, 0.76, 1.38], [0.17, 7.16, 1.51], [9.65, 9.53, 1.5], [2.78, 9.73, 8.5], [6.82, 4.89, 6.19], [7.1, 7.39, 6.22], [6.18, 2.39, 7.6], [1.52, 3.64, 3.75], [9.65, 6.16, 6.09]], "Zr": [[0.3, 7.53, 3.69], [0.66, 9.25, 7.86], [2.38, 3.87, 8.35], [4.45, 10.53, 7.62], [5.79, 6.07, 7.52], [2.26, 2.02, 2.47], [5.23, 3.21, 9.49], [7.81, 8.83, 2.42], [2.91, 5.17, 3.62], [10.12, 0.43, 5.45], [4.7, 2.97, 6.21], [2.24, 0.81, 9.81], [5.65, 3.73, 3.03], [7.29, 1.16, 3.94]]}}, "density": {"method": "The volume that VASP's r²SCAN+rVV10 gave after the learned potential's quench.", "known_error": "It was 4% from the measured density (root mean square) in 45 oxide glasses and dense films.", "g_per_cm3": 6.98}, "thermal_conductivity": {"method": "Calculated by the harmonic theory of Allen and Feldman, in r²SCAN+rVV10 without spin, by our plane-wave PAW DFT code. That relaxed the cell's atoms again at its volume, to 0.003 eV/Å, and found its force constants by perturbation theory, at 500 eV and Γ. They were interpolated to 4×4×4 wavevectors, with the long-ranged forces of the Born charges. A mode's diffusivity sums its couplings to the others by the heat flux, and we gave that sum's delta function a Gaussian's standard deviation of 1.2 meV, which is four spacings of the lower half of the modes. The modes have Bose–Einstein statistics, and the structure is frozen at every temperature. Anharmonicity, the long free paths of sound waves, any electrons' heat and a film's interfaces are left out.", "known_error": "It usually reads low, and it failed its check on films. For about 55 bulk oxide glasses at room temperature, it gave a median 0.8 of the measured value, and 0.65 to 1.1 for eight in ten. About a quarter of those were measured as diffusivities, which we multiplied by our own heat capacities. For 19 oxide and nitride films the median was 0.8 too, but that range was 0.5 to 1.6, and it predicted the changes between one laboratory's films no better than assuming none. In–Zn and In–Ga–Zn oxides read 0.45 to 0.75, and no oxide of Hf or Zr could be checked. Other temperatures are nearly unchecked, and the cold values can be much lower still, as Si₃N₄'s was at 100 K.", "at_300_k_w_per_m_k": 0.927, "along_x_y_and_z_at_300_k_w_per_m_k": [0.928, 0.934, 0.919], "by_temperature_w_per_m_k": {"100 K": 0.429, "150 K": 0.611, "200 K": 0.751, "250 K": 0.853, "300 K": 0.927, "400 K": 1.02, "500 K": 1.07, "600 K": 1.1}}, "dielectric_response": {"method": "Perturbation theory in r²SCAN+rVV10 by our DFT code, on a shifted 2×2×2 mesh, with the ions' part from the harmonic modes at Γ. One soft mode can dominate that part in a cell.", "known_error": "These weren't themselves checked against measurements. In 356 oxide cells both constants were a median 2% above those of a method in VASP, whose static constant erred by about 25% against measured oxides. That one was 1.6 to 1.8 times too high for five of nine films with much La or Zr, and only 0.4 to 0.6 of the four highest measured constants, those of Nb₂O₅, SrTa₂O₆, LaLuO₃ and a bismuth borate.", "electronic_dielectric_constant": 4.33, "static_dielectric_constant": 20.0, "mean_born_charges_e": {"Al": 3.02, "Hf": 5.02, "O": -2.43, "Zr": 4.97}}, "notes_on_the_results": {"remarks": ["1 of the 6 melts showed Bragg peaks at first, and ended amorphous only when cooled again, faster."]}, "run_times": ["r²SCAN+rVV10 relaxation, perturbation theory with a field and Allen–Feldman sums in our DFT code (99 atoms): 712 s on 16 vCPUs (AMD EPYC)."]}